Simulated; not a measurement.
{"formula": "Ag3Hf2F14", "space_group": "P-1", "property": "surface energy and band edges", "of": {"face": "(1 1 0)", "termination": "F, with Ag at 0.83 Å beneath it as cut"}, "method": {"name": "r²SCAN on a slab, with HSE06 for the band edges that are marked so", "program": "dft", "known_error": "Magnets with a gap are untested, and on ten faces of other crystals ionisation energies were on average 0.8 eV too low in r²SCAN and 0.4 eV off in HSE06, and up to 1.7 and 1.1 too low."}, "notes": ["The slab was started in the crystal's magnetic order, and no other was tried at the face.", "The band edges are the crystal's own, and leave out the face's states in the gap.", "The moments are sizes, for each element's outermost atoms, however deep those lie. Each is within a sphere whose radius is about 0.4 of its atom's shortest bond, so a change in that bond at the face changes the value by that alone.", "The cut isn't flat, but goes round some atoms.", "The cut breaks 6.5 Ag–F (2.13 to 2.42 Å) bonds per nm², besides 6.5 Ag–F (2.62 to 2.68 Å) contacts, for the two new faces together.", "The slab's atoms weren't shaken in DFT, so any distortion that orders the orbitals at the face may have been missed. In our tests with a U on six faces whose ions have a choice of orbitals, shaking lowered two surface energies, by 12 and 23%.", "The slab is bare and stoichiometric. A learned potential (PET-OMat) chose its cut and starting positions, from which r²SCAN relaxed it, with its middle held. A reconstruction may have been missed.", "The values leave out spin–orbit coupling.", "The remaining notes are on the crystal's structure and ground state.", "r²SCAN can choose the wrong magnetic order, or give one to a crystal that really has none."], "caution": "The crystal's structure or ground state is in some doubt; see the notes after the results.", "structure": {"cell": {"a": 5.635, "b": 5.688, "c": 9.214, "alpha": 87.82, "beta": 88.52, "gamma": 71.94}, "sites": [["Ag", "1a", 0, 0, 0], ["Ag", "2i", 0.1835, 0.1924, 0.6077], ["Hf", "2i", 0.4052, 0.4063, 0.2138], ["F", "1b", 0, 0, 0.5], ["F", "1e", 0.5, 0.5, 0], ["F", "2i", 0.157, 0.2852, 0.1264], ["F", "2i", 0.1591, 0.5097, 0.3899], ["F", "2i", 0.1722, 0.7639, 0.1728], ["F", "2i", 0.31, 0.8965, 0.8573], ["F", "2i", 0.3582, 0.4214, 0.712], ["F", "2i", 0.4966, 0.8599, 0.6184]], "relaxed_in": "r²SCAN", "starting_structure": "a measured one from the Crystallography Open Database", "slab": {"atoms": 190, "thickness_A": 22.9, "surface_cell": {"a": 11.31, "b": 11.42, "gamma": 71.6}}}, "values": {"surface_energy_J_per_m2": 0.37, "ionisation_energy_eV": 8.32, "electron_affinity_eV": 7.32, "ionisation_energy_hse06_eV": 9.28, "electron_affinity_hse06_eV": 6.39, "gap_at_face_eV": 0.62, "empty_surface_states_below_conduction_bottom_eV": 0.38, "tensile_surface_stress_averaged_over_directions_N_per_m": 0.2, "outer_atoms_move_out_from_slab_middle_A": {"F": 0.05}, "moment_within_spheres_of_topmost_atoms_μB": {"Ag": 0.39}, "their_moment_within_spheres_in_the_crystal_μB": {"Ag": 0.46}}, "ground_state": {"method": "r²SCAN", "program": "dft", "energy_above_hull_meV_per_atom": 25, "magnetic_order": "antiferromagnetic"}, "notes_on_the_results": {"notes": ["The remaining notes are on the crystal's structure and ground state.", "The crystal's relaxation began in space group C2/m with 19 atoms in the primitive cell, and didn't keep that symmetry.", "Without a U, the gap in r²SCAN of a compound with moments on an open d shell can be several times too narrow."]}, "run_times": {"this_property": ["The learned potential PET-OMat, first guess at the structure, which DFT may not use (38 atoms): 13 s on 4 vCPUs (AMD EPYC).", "The learned potential PET-OMat, screening and relaxations of candidate slabs, 5 runs: from 11 s (at most 96 atoms) to 15 min (at most 183 atoms, 11 faces) on 16 vCPUs (AMD EPYC), summing to 28 min.", "r²SCAN relaxation in a fixed cell, 10 runs (spin-polarised, cell with vacuum): from 2.2 min (76 atoms, 6 k-points, 7 steps) to 13 min (114 atoms, 28 k-points, 5 steps) on 16 vCPUs (AMD EPYC), summing to 71 min.", "r²SCAN relaxation in a fixed cell, 3 runs (spin-polarised, cell with vacuum): from 5.8 min (114 atoms, 12 k-points, 3 steps) to 22 min (190 atoms, 12 k-points, 7 steps) on 32 vCPUs, summing to 40 min.", "r²SCAN single point, 20 runs (spin-polarised): from 17 s (38 atoms, 24 k-points) to 15 min (114 atoms, 20 k-points, cell with vacuum) on 16 vCPUs (AMD EPYC), summing to 96 min.", "r²SCAN single point, 4 runs (spin-polarised, cell with vacuum): from 3.9 min (114 atoms, 50 k-points) to 23 min (190 atoms, 20 k-points) on 32 vCPUs, summing to 51 min.", "r²SCAN single point with band energies, 4 runs (spin-polarised): from 16 s (38 atoms, 16 k-points, bands at 1 k-point) to 18 min (190 atoms, 6 k-points, bands at 14 k-points, cell with vacuum) on 16 vCPUs (AMD EPYC), summing to 48 min.", "r²SCAN single point with band energies (190 atoms, 20 k-points, bands at 14 k-points, spin-polarised, cell with vacuum): 23 min on 32 vCPUs (AMD EPYC).", "HSE06 single point with band energies (38 atoms, 16 k-points, bands at 1 k-point, spin-polarised): 76 s on 32 vCPUs (AMD EPYC).", "HSE06 single point, 3 runs (spin-polarised, cell with vacuum): from 21 min (114 atoms, 4 k-points) to 39 min (76 atoms, 8 k-points) on 16 vCPUs (AMD EPYC), summing to 88 min.", "HSE06 single point (76 atoms, 8 k-points, spin-polarised, cell with vacuum): 12 min on 32 vCPUs (AMD EPYC).", "Together these used 156 vCPU-hours.", "These runs were for 5 cuts of its faces together."]}}